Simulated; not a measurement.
{"material": "W₂B on InAs(001)", "family": "metallic compounds on III–V and II–VI semiconductors", "design": {"semiconductor": "InAs", "face": "(001)", "contact": "W2B"}, "name": "W₂B on InAs(001)", "semiconductor": "InAs", "semiconductor_face": "(001)", "contact": "W2B", "contact_structure": "relaxed from COD 1511333", "contact_space_group": "I4/mcm", "spin": "none, so any magnetic order is left out", "terminating_element": null, "segregated_element": null, "method": "Periodic cells of alternating semiconductor and contact, each with two interfaces and its own orientation of the contact, which takes the strain. The learned potential PET-MAD chose each cell's endings and arrangement. Our DFT code then relaxed all but the semiconductor's middle in r²SCAN (PAW, 480 eV). A barrier joins r²SCAN's Fermi level to the bulk's HSE06 band edges through the electrostatic potential in that middle, with spin–orbit coupling in the valence edge. It and the interface energy are means of the cell's two interfaces. The interface energy is against the bulk semiconductor and the strained contact, whose strain energy is the learned potential's, at the chemical potentials given, and against the pure element for any added atoms. A relaxation has settled once its forces are under 0.12 eV/Å and the next step promises under 0.03 eV, or once they are under 0.35 eV/Å and two steps have gained under 0.03 eV.", "check_against_measurements": {"summary": "This method failed its comparison with measurements on such contacts. Against 47 published barriers of cleanly laid contacts on III–V crystals, nearly all pure metals and two on an antimony-covered face, it was 0.30 eV off (root mean square), and 0.19 eV too low on average. The difference between two contacts on one crystal was 0.22 eV off, which is worse than the 0.17 eV of predicting none, though the difference between two semiconductors under one metal did beat that. These compounds, the ordered alloys and interface energies are unchecked. So these values are this method's, and aren't known to be a real contact's.", "properties": {}}, "notes": ["arsenic's chemical potential is against its layers as r²SCAN relaxed them, which lie much further apart than in grey arsenic", "every interface is clean and at 0 K; the search lets the outer 3 to 4 Å of each crystal mix, which for a reactive metal can take up most or all of the contact, as that may be only 11 Å thick", "the search is short and can miss the lowest arrangement, and the barriers have no image lowering or band bending", "the k-mesh is shifted to leave out the zone's centre, so states at a band's very edge aren't sampled; a negative barrier means that the Fermi level lies in the band, and its size is rough", "VASP supplied the band edges' small steps from the k-mesh to the true extrema, and the spin–orbit shift"], "caution": "Some of these results are doubtful; see the notes after them.", "electron_barrier_eV": -0.36, "hole_barrier_eV": 0.61, "hse06_band_gap_eV": 0.25, "interface_energy_J_per_m2": 1.89, "values_are": "means over the cells", "cells_without_a_result": 0, "barrier_standard_error_eV": 0.1, "barrier_standard_error_is": "from the 0.14 eV by which such a contact's cells usually scatter", "chemical_potentials_against_the_elements_eV": {"In": -0.39, "As": -0.39, "W": -0.2, "B": -0.4}, "cells": [{"contact_face": "(211)", "contact_strains_percent": [6.4, 5.1], "area_angstrom2": 74.6, "formula": "As36B22In33W48", "electron_barrier_eV": -0.4, "hole_barrier_eV": 0.65, "interface_energy_J_per_m2": 1.84, "rough_electron_barriers_at_the_semiconductors_upper_and_lower_faces_from_the_field_in_its_middle_eV": [-0.57, -0.23], "k_mesh": [4, 4, 1], "largest_force_eV_per_angstrom": 0.183, "relaxation_settled": true, "thickest_mixed_layer_angstrom": 0.0, "contact_atoms": 70, "contact_atoms_over_3.6_angstrom_from_the_semiconductors": 45, "structure_from_the_learned_potential": {"lattice_angstrom": [[-8.638, 0.0, 0.0], [-4.319, -8.638, 0.0], [0.748, 2.435, 38.254]], "species": ["B", "B", "W", "W", "W", "W", "W", "W", "W", "W", "B", "B", "B", "B", "W", "W", "W", "W", "W", "W", "W", "B", "W", "As", "As", "As", "As", "In", "In", "In", "In", "As", "As", "As", "As", "In", "In", "In", "In", "As", "As", "As", "As", "In", "In", "In", "In", "As", "As", "As", "As", "In", "In", "In", "In", "As", "As", "As", "As", "In", "In", "In", "In", "As", "As", "As", "As", "In", "In", "In", "In", "As", "As", "As", "As", "In", "In", "In", "In", "As", "As", "As", "As", "In", "In", "In", "In", "As", "In", "As", "As", "As", "B", "W", "W", "W", "W", "W", "W", "W", "W", "B", "B", "B", "B", "W", "W", "W", "W", "W", "W", "W", "W", "B", "B", "B", "B", "W", "W", "W", "W", "W", "W", "W", "W", "B", "B", "B", "B", "W", "W", "W", "W", "W", "W", "W", "W", "B", "B"], "cartesian_positions_angstrom": [[-10.65, -4.658, -17.083], [-4.446, -0.306, -16.958], [-6.469, -5.292, -16.897], [-8.56, -0.976, -16.766], [-5.681, -2.336, -16.528], [-3.615, -6.679, -16.464], [-2.835, -2.365, -16.486], [-9.345, -6.638, -16.461], [-6.559, -8.001, -16.292], [-8.558, -3.677, -16.094], [-6.28, -0.046, -15.96], [-4.454, -4.321, -15.96], [-6.333, -4.001, -14.946], [-4.67, -8.21, -14.879], [-10.906, -4.609, -14.828], [-4.258, -0.318, -14.642], [-7.126, -1.713, -14.415], [-5.252, -5.99, -14.424], [-7.912, -6.015, -14.349], [-1.489, -1.568, -14.333], [-11.05, -7.318, -14.11], [-6.378, -7.996, -14.095], [-4.385, -3.007, -14.035], [-8.795, -3.7, -13.458], [-8.348, -0.222, -12.748], [-3.642, -5.21, -12.684], [-8.994, -7.498, -12.57], [-2.771, -2.028, -11.76], [-6.07, -2.237, -11.72], [-6.438, -6.399, -11.652], [-10.782, -6.508, -10.756], [-6.563, -8.612, -10.064], [-6.436, -4.282, -10.005], [-2.046, -4.07, -9.881], [-6.538, -0.28, -9.808], [-4.284, -4.323, -8.426], [-0.146, -0.069, -8.41], [-8.62, -8.638, -8.373], [-8.532, -4.274, -8.376], [-4.322, -6.506, -6.917], [-8.634, -6.459, -6.885], [-8.642, -2.16, -6.832], [-4.311, -2.176, -6.874], [-6.478, -2.16, -5.344], [-2.16, -2.16, -5.344], [-6.478, -6.478, -5.344], [-10.797, -6.478, -5.344], [-6.478, 0.0, -3.818], [-2.16, 0.0, -3.818], [-6.478, -4.319, -3.818], [-2.16, -4.319, -3.818], [-4.319, -4.319, -2.29], [-8.638, -4.319, -2.29], [-8.638, 0.0, -2.29], [-4.319, 0.0, -2.29], [-4.319, -2.16, -0.764], [-8.638, -2.16, -0.764], [-4.319, -6.478, -0.764], [-8.638, -6.478, -0.764], [-10.797, -6.478, 0.764], [-6.478, -6.478, 0.764], [-6.478, -2.16, 0.764], [-2.16, -2.16, 0.764], [-2.16, -4.319, 2.29], [-6.478, -4.319, 2.29], [-6.478, 0.0, 2.29], [-2.16, 0.0, 2.29], [-4.319, 0.0, 3.818], [0.0, 0.0, 3.818], [-4.319, -4.319, 3.818], [-8.638, -4.319, 3.818], [-8.638, -6.478, 5.344], [-4.319, -6.478, 5.344], [-4.319, -2.16, 5.344], [-8.638, -2.16, 5.344], [-2.201, -2.126, 6.904], [-6.452, -2.155, 6.8], [-10.81, -6.523, 6.853], [-6.459, -6.652, 6.898], [-6.048, -4.233, 8.328], [-10.62, -8.661, 8.409], [-2.576, -0.069, 8.54], [-2.333, -4.415, 8.464], [-0.125, -0.183, 9.226], [-8.489, -4.474, 9.171], [-5.898, -3.075, 10.824], [-9.855, -8.49, 11.046], [-8.786, -2.533, 11.137], [-3.085, -4.464, 11.135], [-7.333, -5.676, 11.371], [-4.315, -7.473, 11.498], [-3.084, -0.622, 12.32], [-9.968, -4.965, 12.869], [-7.595, -1.125, 12.876], [-5.29, -5.48, 12.923], [-1.742, -2.718, 13.123], [-8.436, -6.921, 13.194], [-11.135, -6.889, 13.199], [-4.568, -2.848, 13.272], [-7.761, -3.947, 13.373], [-5.35, -8.256, 13.691], [-3.065, -4.653, 13.764], [-5.734, -0.17, 13.88], [-11.802, -8.517, 14.821], [-5.773, -4.213, 14.812], [-3.41, -0.586, 14.925], [-9.754, -4.886, 15.082], [-6.238, -1.915, 15.26], [-6.954, -6.232, 15.279], [-9.1, -1.895, 15.321], [-4.048, -6.315, 15.359], [-3.368, -3.275, 15.666], [-9.814, -7.556, 15.759], [-7.535, -3.918, 15.735], [-5.734, -8.245, 15.944], [-7.609, -7.915, 16.892], [-9.972, -3.543, 16.98], [-12.035, -8.529, 17.139], [-5.546, -4.211, 17.119], [-2.005, -1.282, 17.466], [-8.442, -5.556, 17.444], [-11.328, -5.567, 17.515], [-4.841, -1.208, 17.473], [-5.598, -6.9, 17.822], [-7.752, -2.611, 17.795], [-9.913, -7.555, 18.048], [-3.425, -3.242, 18.001], [-12.199, -7.204, 19.139], [-5.609, -2.887, 19.043], [-7.766, -7.849, 19.272], [-9.945, -3.551, 19.27], [-6.387, -0.594, 19.582], [-4.219, -4.88, 19.59], [-7.093, -4.886, 19.629], [-0.568, -0.566, 19.623], [-10.011, -6.24, 19.969], [-3.485, -1.918, 19.96], [-5.482, -6.942, 20.102], [-7.893, -2.555, 20.172]]}, "structure_relaxed_in_r2scan": {"lattice_angstrom": [[-8.638, 0.0, 0.0], [-4.319, -8.638, 0.0], [0.663, 2.413, 38.222]], "species": ["B", "B", "W", "W", "W", "W", "W", "W", "W", "W", "B", "B", "B", "B", "W", "W", "W", "W", "W", "W", "W", "B", "W", "As", "As", "As", "As", "In", "In", "In", "In", "As", "As", "As", "As", "In", "In", "In", "In", "As", "As", "As", "As", "In", "In", "In", "In", "As", "As", "As", "As", "In", "In", "In", "In", "As", "As", "As", "As", "In", "In", "In", "In", "As", "As", "As", "As", "In", "In", "In", "In", "As", "As", "As", "As", "In", "In", "In", "In", "As", "As", "As", "As", "In", "In", "In", "In", "As", "In", "As", "As", "As", "B", "W", "W", "W", "W", "W", "W", "W", "W", "B", "B", "B", "B", "W", "W", "W", "W", "W", "W", "W", "W", "B", "B", "B", "B", "W", "W", "W", "W", "W", "W", "W", "W", "B", "B", "B", "B", "W", "W", "W", "W", "W", "W", "W", "W", "B", "B"], "cartesian_positions_angstrom": [[-10.48, -4.623, -17.114], [-4.284, -0.336, -16.997], [-6.488, -5.29, -16.946], [-8.547, -0.993, -16.793], [-5.641, -2.281, -16.546], [-3.597, -6.821, -16.428], [-2.844, -2.353, -16.51], [-9.314, -6.682, -16.488], [-6.523, -8.004, -16.314], [-8.522, -3.692, -16.074], [-6.374, -0.082, -15.889], [-4.538, -4.293, -15.937], [-6.266, -4.012, -15.036], [-4.717, -8.23, -14.837], [-10.981, -4.637, -14.91], [-4.269, -0.278, -14.68], [-7.131, -1.821, -14.424], [-5.272, -6.02, -14.465], [-7.93, -6.018, -14.356], [-1.51, -1.57, -14.342], [-11.099, -7.293, -14.117], [-6.437, -8.018, -14.106], [-4.431, -3.011, -14.036], [-8.903, -3.728, -13.444], [-8.259, -0.325, -12.725], [-3.713, -5.217, -12.69], [-9.017, -7.502, -12.584], [-2.745, -2.011, -11.78], [-6.049, -2.224, -11.713], [-6.463, -6.388, -11.688], [-10.798, -6.487, -10.832], [-6.558, -8.594, -10.068], [-6.447, -4.286, -10.005], [-2.052, -4.055, -9.886], [-6.524, -0.245, -9.797], [-4.283, -4.318, -8.441], [-0.131, -0.063, -8.42], [-8.612, -8.612, -8.382], [-8.545, -4.27, -8.384], [-4.323, -6.498, -6.907], [-8.636, -6.449, -6.868], [-8.642, -2.154, -6.826], [-4.312, -2.164, -6.872], [-6.478, -2.16, -5.344], [-2.16, -2.16, -5.344], [-6.478, -6.478, -5.344], [-10.797, -6.478, -5.344], [-6.478, 0.0, -3.818], [-2.16, 0.0, -3.818], [-6.478, -4.319, -3.818], [-2.16, -4.319, -3.818], [-4.319, -4.319, -2.29], [-8.638, -4.319, -2.29], [-8.638, 0.0, -2.29], [-4.319, 0.0, -2.29], [-4.319, -2.16, -0.764], [-8.638, -2.16, -0.764], [-4.319, -6.478, -0.764], [-8.638, -6.478, -0.764], [-10.797, -6.478, 0.764], [-6.478, -6.478, 0.764], [-6.478, -2.16, 0.764], [-2.16, -2.16, 0.764], [-2.16, -4.319, 2.29], [-6.478, -4.319, 2.29], [-6.478, 0.0, 2.29], [-2.16, 0.0, 2.29], [-4.319, 0.0, 3.818], [0.0, 0.0, 3.818], [-4.319, -4.319, 3.818], [-8.638, -4.319, 3.818], [-8.638, -6.478, 5.344], [-4.319, -6.478, 5.344], [-4.319, -2.16, 5.344], [-8.638, -2.16, 5.344], [-2.199, -2.082, 6.919], [-6.454, -2.14, 6.833], [-10.812, -6.507, 6.874], [-6.459, -6.614, 6.908], [-6.027, -4.206, 8.373], [-10.648, -8.64, 8.415], [-2.608, -0.01, 8.528], [-2.32, -4.389, 8.482], [-0.155, -0.222, 9.28], [-8.472, -4.419, 9.245], [-5.964, -3.043, 10.916], [-9.844, -8.539, 11.044], [-8.842, -2.408, 11.037], [-3.016, -4.458, 11.148], [-7.302, -5.717, 11.385], [-4.239, -7.426, 11.5], [-3.01, -0.639, 12.3], [-9.955, -4.99, 12.862], [-7.509, -1.193, 12.863], [-5.255, -5.481, 12.953], [-1.673, -2.76, 13.108], [-8.429, -6.984, 13.194], [-11.069, -6.928, 13.228], [-4.541, -2.929, 13.326], [-7.739, -4.007, 13.432], [-5.299, -8.294, 13.702], [-3.041, -4.682, 13.786], [-5.688, -0.212, 13.902], [-11.776, -8.562, 14.792], [-5.785, -4.231, 14.824], [-3.382, -0.617, 14.901], [-9.738, -4.909, 15.086], [-6.238, -1.946, 15.268], [-6.944, -6.252, 15.3], [-9.062, -1.984, 15.34], [-4.055, -6.378, 15.332], [-3.346, -3.351, 15.703], [-9.755, -7.628, 15.793], [-7.507, -3.956, 15.738], [-5.763, -8.301, 15.936], [-7.528, -7.966, 16.838], [-9.836, -3.573, 16.946], [-12.076, -8.563, 17.076], [-5.558, -4.253, 17.087], [-2.028, -1.347, 17.457], [-8.471, -5.682, 17.449], [-11.329, -5.535, 17.501], [-4.806, -1.199, 17.481], [-5.573, -6.943, 17.825], [-7.738, -2.631, 17.829], [-10.1, -7.568, 18.07], [-3.612, -3.246, 18.071], [-12.018, -7.268, 19.049], [-5.459, -2.932, 18.994], [-7.848, -7.905, 19.189], [-10.038, -3.577, 19.228], [-6.434, -0.686, 19.563], [-4.283, -4.999, 19.562], [-7.126, -4.834, 19.581], [-0.583, -0.532, 19.586], [-10.011, -6.265, 19.988], [-3.45, -1.972, 19.999], [-5.702, -6.988, 20.104], [-8.06, -2.568, 20.182]]}}, {"contact_face": "(110)", "contact_strains_percent": [6.4, -6.3], "area_angstrom2": 74.6, "formula": "As36B32In32W56", "electron_barrier_eV": -0.32, "hole_barrier_eV": 0.57, "interface_energy_J_per_m2": 1.95, "rough_electron_barriers_at_the_semiconductors_upper_and_lower_faces_from_the_field_in_its_middle_eV": [-0.27, -0.37], "k_mesh": [4, 4, 1], "largest_force_eV_per_angstrom": 0.089, "relaxation_settled": true, "thickest_mixed_layer_angstrom": 0.0, "contact_atoms": 88, "contact_atoms_over_3.6_angstrom_from_the_semiconductors": 56, "structure_from_the_learned_potential": {"lattice_angstrom": [[8.638, 0.0, 0.0], [0.0, 8.638, 0.0], [1.255, 3.144, 39.998]], "species": ["W", "W", "W", "W", "W", "W", "W", "W", "W", "W", "W", "W", "B", "B", "B", "B", "B", "B", "B", "B", "W", "W", "W", "W", "As", "As", "As", "As", "In", "In", "In", "In", "As", "As", "As", "As", "In", "In", "In", "In", "As", "As", "As", "As", "In", "In", "In", "In", "As", "As", "As", "As", "In", "In", "In", "In", "As", "As", "As", "As", "In", "In", "In", "In", "As", "As", "As", "As", "In", "In", "In", "In", "As", "As", "As", "As", "In", "In", "In", "In", "As", "As", "As", "As", "In", "In", "In", "In", "As", "As", "As", "As", "W", "W", "W", "W", "B", "B", "B", "B", "B", "B", "B", "B", "W", "W", "W", "W", "W", "W", "W", "W", "W", "W", "W", "W", "W", "W", "W", "W", "B", "B", "B", "B", "B", "B", "B", "B", "W", "W", "W", "W", "W", "W", "W", "W", "W", "W", "W", "W", "W", "W", "W", "W", "B", "B", "B", "B", "B", "B", "B", "B", "W", "W", "W", "W"], "cartesian_positions_angstrom": [[2.154, 0.038, -16.996], [2.154, 4.357, -16.996], [6.474, 2.198, -16.982], [6.474, 6.517, -16.982], [7.966, 4.371, -16.782], [7.966, 0.052, -16.781], [3.641, 6.532, -16.788], [3.641, 2.213, -16.788], [5.025, 4.322, -15.552], [5.025, 8.641, -15.552], [0.699, 6.477, -15.52], [0.699, 2.158, -15.52], [2.563, 7.681, -14.979], [2.563, 3.362, -14.979], [6.872, 1.19, -14.963], [6.872, 5.509, -14.963], [1.028, 8.617, -14.946], [1.028, 4.298, -14.946], [5.304, 2.134, -14.924], [5.304, 6.453, -14.924], [7.312, 7.668, -14.297], [7.312, 3.349, -14.297], [3.019, 5.523, -14.296], [3.02, 1.204, -14.296], [8.539, 5.454, -13.157], [8.539, 1.135, -13.157], [4.393, 3.249, -13.164], [4.393, 7.568, -13.164], [2.248, 5.942, -11.512], [2.248, 1.623, -11.512], [6.617, 2.672, -11.472], [6.617, 6.991, -11.472], [2.139, 8.177, -9.929], [2.14, 3.858, -9.93], [6.47, 0.44, -9.909], [6.469, 4.759, -9.908], [4.291, 8.612, -8.407], [4.291, 4.292, -8.408], [8.636, 0.019, -8.399], [8.636, 4.338, -8.399], [4.319, 6.456, -6.885], [4.319, 2.137, -6.884], [0.0, 6.493, -6.88], [0.0, 2.174, -6.879], [6.478, 2.16, -5.344], [6.478, 6.478, -5.344], [2.16, 2.16, -5.344], [2.16, 6.478, -5.344], [6.478, 4.319, -3.818], [6.478, 0.0, -3.818], [2.16, 4.319, -3.818], [2.16, 0.0, -3.818], [0.0, 0.0, -2.29], [0.0, 4.319, -2.29], [4.319, 0.0, -2.29], [4.319, 4.319, -2.29], [0.0, 2.16, -0.764], [0.0, 6.478, -0.764], [4.319, 2.16, -0.764], [4.319, 6.478, -0.764], [2.16, 6.478, 0.764], [2.16, 2.16, 0.764], [6.478, 6.478, 0.764], [6.478, 2.16, 0.764], [2.16, 0.0, 2.29], [2.16, 4.319, 2.29], [6.478, 0.0, 2.29], [6.478, 4.319, 2.29], [4.319, 4.319, 3.818], [4.319, 0.0, 3.818], [0.0, 4.319, 3.818], [0.0, 0.0, 3.818], [4.319, 6.478, 5.344], [4.319, 2.16, 5.344], [0.0, 6.478, 5.344], [0.0, 2.16, 5.344], [6.494, 2.165, 6.856], [6.493, 6.482, 6.855], [2.142, 2.201, 6.872], [2.143, 6.518, 6.871], [6.596, 8.636, 8.392], [6.598, 4.318, 8.393], [2.036, 0.042, 8.422], [2.036, 4.361, 8.424], [4.336, 4.279, 9.722], [4.335, 8.599, 9.724], [8.6, 8.415, 10.251], [8.601, 4.119, 10.262], [2.413, 2.078, 11.444], [2.412, 6.394, 11.444], [5.98, 6.423, 11.484], [5.989, 2.104, 11.482], [8.545, 2.223, 12.518], [8.54, 6.539, 12.514], [4.221, 8.624, 12.562], [4.22, 4.306, 12.561], [8.16, 4.395, 13.24], [8.164, 0.076, 13.238], [6.587, 5.303, 13.256], [6.59, 0.984, 13.254], [2.291, 3.129, 13.32], [2.292, 7.448, 13.319], [3.919, 2.153, 13.381], [3.919, 6.471, 13.38], [1.887, 0.944, 13.844], [1.884, 5.264, 13.843], [6.275, 7.498, 13.882], [6.272, 3.179, 13.881], [0.574, 3.208, 15.062], [0.575, 7.528, 15.062], [4.914, 5.351, 15.134], [4.914, 1.032, 15.132], [7.731, 5.355, 15.295], [7.731, 1.036, 15.295], [3.416, 3.174, 15.305], [3.417, 7.492, 15.305], [2.041, 1.073, 16.507], [6.378, 7.555, 16.543], [2.04, 5.392, 16.507], [6.378, 3.236, 16.543], [8.672, 8.525, 17.149], [4.356, 6.369, 17.17], [8.672, 4.206, 17.15], [4.356, 2.05, 17.169], [6.097, 1.073, 17.194], [1.766, 7.551, 17.165], [6.097, 5.392, 17.194], [1.767, 3.232, 17.165], [8.436, 2.068, 17.819], [4.107, 8.55, 17.826], [8.436, 6.387, 17.819], [4.107, 4.231, 17.826], [7.038, 8.6, 19.164], [2.715, 6.437, 19.154], [7.038, 4.281, 19.163], [2.715, 2.118, 19.154], [5.565, 2.114, 19.163], [1.244, 8.589, 19.152], [5.565, 6.433, 19.163], [1.244, 4.27, 19.153], [4.107, 8.548, 20.488], [8.432, 6.388, 20.49], [4.107, 4.229, 20.488], [8.432, 2.069, 20.49], [1.771, 7.547, 21.131], [6.091, 5.387, 21.134], [1.771, 3.228, 21.131], [6.091, 1.068, 21.134], [8.667, 8.528, 21.156], [4.346, 6.368, 21.154], [8.667, 4.209, 21.156], [4.346, 2.049, 21.154], [2.043, 1.071, 21.788], [6.366, 7.55, 21.784], [2.043, 5.39, 21.788], [6.366, 3.231, 21.784]]}, "structure_relaxed_in_r2scan": {"lattice_angstrom": [[8.638, 0.0, 0.0], [0.0, 8.638, 0.0], [1.286, 3.22, 39.91]], "species": ["W", "W", "W", "W", "W", "W", "W", "W", "W", "W", "W", "W", "B", "B", "B", "B", "B", "B", "B", "B", "W", "W", "W", "W", "As", "As", "As", "As", "In", "In", "In", "In", "As", "As", "As", "As", "In", "In", "In", "In", "As", "As", "As", "As", "In", "In", "In", "In", "As", "As", "As", "As", "In", "In", "In", "In", "As", "As", "As", "As", "In", "In", "In", "In", "As", "As", "As", "As", "In", "In", "In", "In", "As", "As", "As", "As", "In", "In", "In", "In", "As", "As", "As", "As", "In", "In", "In", "In", "As", "As", "As", "As", "W", "W", "W", "W", "B", "B", "B", "B", "B", "B", "B", "B", "W", "W", "W", "W", "W", "W", "W", "W", "W", "W", "W", "W", "W", "W", "W", "W", "B", "B", "B", "B", "B", "B", "B", "B", "W", "W", "W", "W", "W", "W", "W", "W", "W", "W", "W", "W", "W", "W", "W", "W", "B", "B", "B", "B", "B", "B", "B", "B", "W", "W", "W", "W"], "cartesian_positions_angstrom": [[2.118, -0.012, -16.985], [2.118, 4.307, -16.985], [6.44, 2.132, -16.969], [6.44, 6.45, -16.969], [7.953, 4.322, -16.777], [7.953, 0.002, -16.777], [3.632, 6.483, -16.791], [3.632, 2.164, -16.791], [5.005, 4.247, -15.542], [5.005, 8.566, -15.542], [0.692, 6.419, -15.527], [0.692, 2.1, -15.527], [2.52, 7.614, -14.945], [2.52, 3.295, -14.945], [6.815, 1.094, -14.911], [6.815, 5.413, -14.911], [0.989, 8.559, -14.91], [0.989, 4.24, -14.91], [5.277, 2.058, -14.892], [5.277, 6.378, -14.892], [7.302, 7.565, -14.297], [7.302, 3.246, -14.297], [3.026, 5.455, -14.312], [3.026, 1.136, -14.312], [8.525, 5.358, -13.175], [8.525, 1.039, -13.175], [4.353, 3.202, -13.159], [4.353, 7.521, -13.159], [2.184, 5.914, -11.578], [2.184, 1.595, -11.578], [6.59, 2.718, -11.518], [6.59, 7.038, -11.518], [2.137, 8.166, -9.964], [2.137, 3.847, -9.964], [6.467, 0.468, -9.919], [6.467, 4.787, -9.919], [4.29, 8.612, -8.431], [4.29, 4.293, -8.431], [8.639, 0.019, -8.421], [8.639, 4.338, -8.421], [4.319, 6.458, -6.884], [4.319, 2.139, -6.885], [0.001, 6.495, -6.879], [0.001, 2.176, -6.88], [6.478, 2.16, -5.344], [6.478, 6.478, -5.344], [2.16, 2.16, -5.344], [2.16, 6.478, -5.344], [6.478, 4.319, -3.818], [6.478, 0.0, -3.818], [2.16, 4.319, -3.818], [2.16, 0.0, -3.818], [0.0, 0.0, -2.29], [0.0, 4.319, -2.29], [4.319, 0.0, -2.29], [4.319, 4.319, -2.29], [0.0, 2.16, -0.764], [0.0, 6.478, -0.764], [4.319, 2.16, -0.764], [4.319, 6.478, -0.764], [2.16, 6.478, 0.764], [2.16, 2.16, 0.764], [6.478, 6.478, 0.764], [6.478, 2.16, 0.764], [2.16, 0.0, 2.29], [2.16, 4.319, 2.29], [6.478, 0.0, 2.29], [6.478, 4.319, 2.29], [4.319, 4.319, 3.818], [4.319, 0.0, 3.818], [0.0, 4.319, 3.818], [0.0, 0.0, 3.818], [4.319, 6.478, 5.344], [4.319, 2.16, 5.344], [0.0, 6.478, 5.344], [0.0, 2.16, 5.344], [6.494, 2.18, 6.884], [6.494, 6.498, 6.884], [2.144, 2.164, 6.894], [2.144, 6.483, 6.894], [6.605, 8.655, 8.424], [6.607, 4.336, 8.426], [2.027, 0.003, 8.443], [2.027, 4.322, 8.443], [4.329, 4.279, 9.74], [4.329, 8.598, 9.741], [8.604, 8.408, 10.279], [8.606, 4.1, 10.284], [2.434, 2.026, 11.402], [2.429, 6.344, 11.401], [6.027, 6.432, 11.433], [6.035, 2.112, 11.43], [8.585, 2.209, 12.495], [8.582, 6.526, 12.492], [4.264, 8.683, 12.584], [4.262, 4.365, 12.584], [8.197, 4.381, 13.203], [8.2, 0.062, 13.203], [6.623, 5.295, 13.197], [6.625, 0.976, 13.195], [2.328, 3.144, 13.273], [2.329, 7.463, 13.272], [3.937, 2.187, 13.349], [3.938, 6.506, 13.348], [1.935, 0.959, 13.814], [1.934, 5.279, 13.813], [6.301, 7.492, 13.848], [6.298, 3.172, 13.846], [0.592, 3.224, 15.036], [0.593, 7.543, 15.036], [4.948, 5.38, 15.091], [4.948, 1.061, 15.091], [7.742, 5.365, 15.259], [7.742, 1.046, 15.259], [3.412, 3.19, 15.287], [3.413, 7.508, 15.287], [2.042, 1.093, 16.484], [6.376, 7.571, 16.51], [2.042, 5.412, 16.484], [6.376, 3.252, 16.51], [8.662, 8.559, 17.09], [4.348, 6.402, 17.108], [8.662, 4.24, 17.09], [4.349, 2.083, 17.108], [6.134, 1.082, 17.148], [1.801, 7.56, 17.126], [6.134, 5.401, 17.148], [1.801, 3.241, 17.126], [8.448, 2.096, 17.766], [4.12, 8.573, 17.776], [8.448, 6.415, 17.766], [4.12, 4.254, 17.776], [7.068, 8.614, 19.099], [2.742, 6.456, 19.109], [7.068, 4.295, 19.098], [2.742, 2.138, 19.109], [5.564, 2.133, 19.109], [1.248, 8.604, 19.104], [5.564, 6.452, 19.11], [1.248, 4.286, 19.104], [4.12, 8.58, 20.428], [8.432, 6.406, 20.434], [4.12, 4.261, 20.428], [8.432, 2.087, 20.433], [1.792, 7.55, 21.07], [6.136, 5.386, 21.063], [1.792, 3.231, 21.07], [6.136, 1.067, 21.063], [8.65, 8.553, 21.104], [4.31, 6.408, 21.098], [8.65, 4.234, 21.104], [4.31, 2.089, 21.098], [2.031, 1.081, 21.707], [6.348, 7.552, 21.704], [2.031, 5.4, 21.707], [6.348, 3.233, 21.704]]}}], "notes_on_the_results": {"notes": ["in cells 1 and 2 the two interfaces together are rich in the semiconductor's anions, as the search could choose among a face's endings and add atoms; a real contact with fewer to draw on could have another barrier", "the chemical potentials given are in the middle of the range that the two crystals allow; the search could add or remove atoms at those, as if from a reservoir, and the interface energy includes what that gained; had the two crystals been their only source, with pure elements left over, the same cells would give about 2.2 J/m², or less if those elements reacted in turn", "at electron barriers under 0.11 eV the Fermi level is inside r²SCAN's own conduction band, whose electrons may hold the barrier up"]}, "run_times": ["structure search with the learned potential PET-MAD, 2 runs (139 to 156 atoms): 902 to 972 s each on 16 vCPUs (AMD EPYC).", "r²SCAN relaxation in our DFT code, 2 runs (139 to 156 atoms): 681 to 840 s each on 16 vCPUs (Intel Xeon).", "r²SCAN single point in our DFT code (139 atoms): 1,730 s on 16 vCPUs (Intel Xeon).", "r²SCAN single point in our DFT code (156 atoms): 173 s on 60 vCPUs (AMD EPYC)."]}